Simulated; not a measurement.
{"formula": "InSe", "space_group": "P-6m2", "property": "core-level binding energy in X-ray photoemission", "of": {"line": "In 3d5/2"}, "method": {"name": "HSE06 without the valence electrons' spin–orbit coupling, with a core electron taken out of one atom in a supercell of 72 atoms, and the valence electrons relaxed (ΔSCF)", "program": "dft", "known_error": "In our tests without moments, this calculation in HSE06 put 15 measured lines of elements past Ti too low by 0.4 to 2.8 eV, so only differences between one element's crystals should be set against measurements."}, "notes": ["The hole leaves the supercell charged. The DFT code adds 0.21 eV for its periodic images, with the electrons' permittivity of 7.0 to 7.3 that it gives in r²SCAN.", "Counted from the valence band's top, an energy tells as much of that top as of the atom's charge, and a spectrum that is counted from the Fermi level would lie higher.", "The sites of In are numbered as the structure lists them, and a value without a site is the mean over its atoms.", "The energies are the calculation's own, with no measured line to set their scale. In the supercell, the DFT code's search for a lower state of the electrons was off. Satellites, vibrations and surfaces are left out."], "caution": "The crystal's structure or ground state is in some doubt; see the notes after the results.", "structure": {"cell": {"a": 4.019, "c": 16.836}, "sites": [["In", "2g", 0, 0, 0.0827], ["In", "2h", "1/3", "2/3", 0.4173], ["Se", "2g", 0, 0, 0.342], ["Se", "2i", "2/3", "1/3", 0.158]], "relaxed_in": "r²SCAN+rVV10", "starting_structure": "a calculated one from the Materials Project"}, "values": {"binding_energy_from_the_valence_band_top_eV": 441.77, "binding_energy_from_the_valence_band_top_by_site_eV": {"In1": 441.77, "In2": 441.77}, "counted_from": "the valence band's top"}, "ground_state": {"method": "r²SCAN+rVV10", "program": "dft", "energy_above_hull_meV_per_atom": 0, "magnetic_order": "none"}, "notes_on_the_results": {"notes": ["The same calculation in plain r²SCAN gives a mean of 444.34 eV. Part of that difference is the core's own, and alike in all of the element's crystals.", "The remaining notes are on the crystal's structure and ground state.", "At its size, the gap in r²SCAN+rVV10 is typically 20 to 40% too narrow, by our tests, and can be under half the real one."]}, "run_times": {"this_property": ["HSE06 single point (8 atoms, 72 k-points): 26 s on 16 vCPUs (AMD EPYC).", "r²SCAN DFPT permittivity and Born charges with their ground state (8 atoms, 243 k-points, further k-points of its own for the field's response): 28 s on 16 vCPUs (AMD EPYC).", "pydefect, image-charge correction: 1 s on 4 vCPUs (Intel Xeon).", "HSE06 ΔSCF core-level binding energy from a ground state and a spin-polarised core-hole run, 2 runs (72 atoms, 2×2×2 k-mesh): 78 to 84 min each on 32 vCPUs (Intel Xeon).", "r²SCAN+rVV10 single point (8 atoms, 72 k-points): 6 s on 4 vCPUs (AMD EPYC).", "r²SCAN single point (8 atoms, 72 k-points): 7 s on 4 vCPUs (AMD EPYC).", "r²SCAN ΔSCF core-level binding energy from a ground state and a spin-polarised core-hole run, 2 runs (72 atoms, 2×2×2 k-mesh): 3.9 to 4.6 min each on 16 vCPUs (AMD EPYC).", "Together these used 89 vCPU-hours."]}}